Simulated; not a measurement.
{"formula": "NaBaBi", "space_group": "P-62m", "property": "Seebeck coefficient against doping and temperature", "of": {"carriers": "holes"}, "method": {"name": "Boltzmann equation at a constant relaxation time, on HSE06's bands with spin–orbit coupling, as our own script fitted them to its levels and r²SCAN's", "program": "The DFT code and BoltzTraP2 26.3.1", "known_error": "In our tests on 16 doped crystals with gaps under 1 eV in r²SCAN, it missed 66 measured coefficients by 20 μV/K in the median, and nine in ten by under 70."}, "notes": ["Each mass is that of one parabolic band with as many holes and the same conductivity or Seebeck coefficient. Those are of the holes alone, and count the undoped crystal's own among them.", "The values without an axis are for grains of all orientations side by side.", "While one sign of carrier conducts, the coefficient depends on how the relaxation time changes with energy, and not on its length. The second set of values has scattering in proportion to the density of states, which in doped crystals missed measurements by more, nearly always falling short, and sometimes had the wrong sign.", "Doping only moves the Fermi level in the static crystal's bands, which is crude at 10²¹ per cm³. Phonon drag and polarons are left out, and whether the crystal can be so doped or so heated isn't calculated.", "The remaining notes are on the crystal's structure and ground state.", "The ground state's two gaps alone don't show whether spin–orbit coupling has inverted the bands.", "Without spin–orbit coupling, the gap in r²SCAN+rVV10 of a compound of Pb, Bi or Po can be far wider than the real one, as it is in PbTe and Bi₂Te₃.", "With spin–orbit coupling a gap in r²SCAN+rVV10 is usually too narrow, unless the bands are inverted, so it needn't be nearer the real one than the gap without."], "caution": "Some of these results are doubtful; see the notes after them.", "structure": {"cell": {"a": 8.6, "c": 5.125}, "sites": [["Na", "3f", 0.2404, 0, 0], ["Ba", "3g", 0.5811, 0, 0.5], ["Bi", "1b", 0, 0, 0.5], ["Bi", "2c", "1/3", "2/3", 0]], "relaxed_in": "r²SCAN+rVV10", "starting_structure": "a measured one from the Crystallography Open Database"}, "values": {"net_doping_per_cm3": [1e+18, 1e+19, 1e+20, 1e+21], "seebeck_coefficient_microvolt_per_K": {"300 K": [341, 176, 79, 32], "600 K": [467, 304, 157, 62], "900 K": [-69, 357, 218, 89]}, "seebeck_coefficient_with_scattering_by_density_of_states_microvolt_per_K": {"300 K": [234, 72, 4, null], "600 K": [181, 177, 40, 10], "900 K": [-294, 12, 85, 14]}, "seebeck_coefficient_by_axis_microvolt_per_K": {"a": {"300 K": [348, 191, 102, 10], "600 K": [455, 328, 172, 36], "900 K": [-204, 330, 219, 63]}, "c": {"300 K": [338, 170, 66, 46], "600 K": [473, 293, 148, 76], "900 K": [134, 373, 217, 103]}}, "conductivity_over_relaxation_time_1e18_per_ohm_m_s": {"300 K": [0.092, 0.76, 4.5, 20], "600 K": [0.054, 0.5, 3.8, 19], "900 K": [0.14, 0.36, 3.0, 17]}, "conductivity_over_relaxation_time_by_axis_1e18_per_ohm_m_s": {"a": {"300 K": [0.038, 0.32, 2.4, 12], "600 K": [0.027, 0.25, 2.1, 10], "900 K": [0.13, 0.2, 1.7, 9.0]}, "c": {"300 K": [0.2, 1.6, 8.6, 38], "600 K": [0.11, 1.0, 7.1, 36], "900 K": [0.17, 0.69, 5.6, 34]}}, "undoped_seebeck_coefficient_microvolt_per_K": {"300 K": -474, "600 K": -300, "900 K": -226}, "undoped_seebeck_coefficient_with_scattering_by_density_of_states_microvolt_per_K": {"300 K": -771, "600 K": -405, "900 K": -268}, "undoped_seebeck_coefficient_by_axis_microvolt_per_K": {"a": {"300 K": -721, "600 K": -404, "900 K": -287}, "c": {"300 K": -16, "600 K": -73, "900 K": -98}}, "undoped_conductivity_over_relaxation_time_1e18_per_ohm_m_s": {"300 K": 7.2e-05, "600 K": 0.022, "900 K": 0.19}, "undoped_conductivity_over_relaxation_time_by_axis_1e18_per_ohm_m_s": {"a": {"300 K": 7.1e-05, "600 K": 0.022, "900 K": 0.19}, "c": {"300 K": 7.6e-05, "600 K": 0.02, "900 K": 0.18}}, "undoped_carriers_of_each_sign_per_cm3": {"300 K": 160000000000000.0, "600 K": 6.6e+16, "900 K": 8e+17}, "fermi_level_below_the_valence_band_top_eV": {"300 K": [-0.03, 0.04, 0.15, 0.35], "600 K": [-0.15, -0.03, 0.11, 0.34], "900 K": [-0.29, -0.14, 0.06, 0.32]}, "conductivity_mass_in_electron_masses": {"300 K": [0.31, 0.37, 0.63, 1.4], "600 K": [0.53, 0.56, 0.75, 1.5], "900 K": [0.8, 0.81, 0.94, 1.6]}, "seebeck_mass_in_electron_masses": {"300 K": [0.3, 0.36, 0.59, 1.1], "600 K": [0.5, 0.53, 0.7, 1.0], "900 K": [0.7, 0.71, 0.81, 1.0]}, "highest_power_factor_over_relaxation_time_1e10_W_per_m_K2_s": {"300 K": 3.5, "600 K": 10, "900 K": 17}, "doping_at_that_power_factor_per_cm3": {"300 K": 4e+20, "600 K": 3e+20, "900 K": 4e+20}, "seebeck_coefficient_at_that_power_factor_microvolt_per_K": {"300 K": 55, "600 K": 109, "900 K": 143}, "with_a_coefficient_of_at_least_100_microvolt_per_K": {"highest_power_factor_over_relaxation_time_1e10_W_per_m_K2_s": {"300 K": 2.7}, "doping_at_that_power_factor_per_cm3": {"300 K": 5e+19}, "seebeck_coefficient_at_that_power_factor_microvolt_per_K": {"300 K": 101}}, "gap_of_these_bands_eV": 0.47}, "ground_state": {"method": "r²SCAN+rVV10", "program": "dft", "energy_above_hull_meV_per_atom": 0, "magnetic_order": "none"}, "notes_on_the_results": {"notes": ["The bands are r²SCAN's, corrected by a fit to HSE06's own levels at 36 k-points. Near the edges the fit misses a point that is left out of it by about 5 meV, on average.", "The bands have a gap of 0.47 eV, against a gap of 0.55 eV in r²SCAN with spin–orbit coupling. HSE06 was made self-consistent on a thin k-mesh, which can widen a narrow gap by about 0.05 eV.", "Within 0.3 eV of their top, the valence bands have maxima at Γ (one valley) and at Γ (one valley, 0.17 eV lower).", "The sums count the calculated bands' states within 1.2 eV of the band edges, with BoltzTraP2's limit on the Fermi function's argument (fd._FD_XMAX) set to 60. For the second set, our script finds the mean squared velocity at each energy in bins of 0.005 meV, on up to eight randomly shifted k-meshes.", "BoltzTraP2 interpolated the bands from 69 k-points that symmetry leaves distinct, and misses further points near the edges by about 3 meV. As a check, the sums were repeated with those further points in the interpolation, with other random shifts. That changes the given tables of Seebeck coefficients and conductivities by 9% or less, with a coefficient's size taken as at least 86 μV/K and at most 500. Any that it changes by over 10%, or doesn't give, is null, as is an axis's coefficient wherever its conductivity is. So is any mass or power factor that rests on one, or itself changes by over 10%, or whose best doping isn't settled.", "The undoped crystal's own electrons and holes change the coefficient by 10 μV/K or more up to 10¹⁸ per cm³ at 600 K and up to 10¹⁹ at 900 K, and the second set's often at heavier doping and lower temperature too. Those values, of which some even have their sign reversed, hang on the gap, and on giving electrons and holes the same relaxation time.", "The undoped values hang on the gap, and the coefficient above all on the assumption that electrons and holes have the same relaxation time. At 300 and 600 K they hold only for a perfect crystal, since a real one's defects can outnumber so few carriers.", "The highest power factor is sought among the dopings of 10¹⁷ to 10²¹ per cm³ that give the coefficient the carriers' own sign, and leave the Fermi level within 0.5 eV of the gap. At 300 K its coefficient is under 100 μV/K in size, so the carriers' own conduction of heat would leave a poor thermoelectric."]}, "run_times": {"this_property": ["r²SCAN single point, 2 runs (9 atoms): 10 s (45 k-points) and 18 s (200 k-points) on 4 vCPUs (AMD EPYC).", "r²SCAN single point with band energies (9 atoms, 96 k-points, bands at 72 k-points): 14 s on 16 vCPUs (AMD EPYC).", "r²SCAN single point with band energies (9 atoms, 96 k-points, bands at 3 k-points): 15 s on 4 vCPUs (AMD EPYC).", "r²SCAN+SOC single point with band energies, 6 runs (9 atoms, 96 k-points): from 10 s (bands at 6 k-points) to 35 s (bands at 18 k-points) on 16 vCPUs, summing to 2.4 min.", "Gaussian-process model of a hybrid's correction to the bands, 3 runs: 1 s each on 4 vCPUs (AMD EPYC), summing to 3 s.", "HSE06+SOC single point with band energies, 2 runs (9 atoms, 16 k-points, light settings): 2.9 min (bands at 12 k-points) and 10 min (bands at 18 k-points) on 16 vCPUs.", "BoltzTraP2, band interpolation and Boltzmann transport, 2 runs (9 atoms, 14 bands): 33 s (69 irreducible k-points) and 38 s (93 irreducible k-points) on 4 vCPUs (AMD EPYC).", "BoltzTraP2, band interpolation and search for valleys (9 atoms, 14 bands, 69 irreducible k-points): 5 s on 4 vCPUs (AMD EPYC).", "Together these used 4.3 vCPU-hours."]}}